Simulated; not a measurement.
{"formula": "La3Zn4Sn4", "space_group": "Immm", "property": "electric field gradients and quadrupole couplings", "method": {"name": "r²SCAN", "program": "dft", "known_error": "In our tests on 74 crystals, 83 quadrupole couplings of various elements lay typically 10% from the measured ones, and within 25% four times in five, though small ones can be far off."}, "notes": ["The gradients are for atoms at rest. Vzz is the tensor's principal value of largest size. A coupling is the size of eQVzz/h, for the isotope's tabulated quadrupole moment Q (Stone, IAEA, INDC(NDS)-0833, 2021). A site's number counts its element's sites in the structure's order.", "Spin–orbit coupling is left out, which can move the gradients at and beside Sn. In our tests it moved some heavy elements' by next to nothing, and Bi's in Bi₂Se₃ by over half."], "structure": {"cell": {"a": 4.482, "b": 4.558, "c": 26.802}, "sites": [["La", "2a", 0, 0, 0], ["La", "4j", 0.5, 0, 0.3524], ["Zn", "4i", 0, 0, 0.2506], ["Zn", "4j", 0.5, 0, 0.0963], ["Sn", "4i", 0, 0, 0.4477], ["Sn", "4j", 0.5, 0, 0.193]], "relaxed_in": "r²SCAN", "starting_structure": "a calculated one from the Open Quantum Materials Database"}, "values": {"sites": {"La1": {"Vzz_1e21_V_per_m2": -3.22, "asymmetry": 0.67, "Vzz_axis": "along c", "isotope": "139La", "quadrupole_coupling_size_MHz": 16.1, "highest_NQR_line_MHz": 3.28}, "La2": {"Vzz_1e21_V_per_m2": -3.05, "asymmetry": 0.56, "Vzz_axis": "along b", "isotope": "139La", "quadrupole_coupling_size_MHz": 15.2, "highest_NQR_line_MHz": 3.15}, "Zn1": {"Vzz_1e21_V_per_m2": -3.01, "asymmetry": 0.02, "isotope": "67Zn", "quadrupole_coupling_size_MHz": 8.89, "highest_NQR_line_MHz": 2.67}, "Zn2": {"Vzz_1e21_V_per_m2": -0.43, "asymmetry": 0.55, "isotope": "67Zn", "quadrupole_coupling_size_MHz": 1.26, "highest_NQR_line_MHz": 0.36}, "Sn1": {"Vzz_1e21_V_per_m2": 12.2, "asymmetry": 0.43}, "Sn2": {"Vzz_1e21_V_per_m2": 3.52, "asymmetry": 0.09}}}, "ground_state": {"method": "r²SCAN", "program": "dft", "energy_above_hull_meV_per_atom": 40, "magnetic_order": "none"}, "notes_on_the_results": {"notes": ["At Zn1, Zn2, Sn1 and Sn2, a coarser mesh of k-points may change the gradient by up to a quarter, or by 0.04 × 10²¹ V/m² where it is small."]}, "run_times": {"this_property": ["r²SCAN single point with electric field gradients (11 atoms, 675 k-points): 21 s on 16 vCPUs (Intel Xeon).", "r²SCAN single point with electric field gradients (11 atoms, 324 k-points): 57 s on 4 vCPUs (Intel Xeon).", "Together these used 9.4 vCPU-minutes."]}}